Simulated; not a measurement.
{"formula": "LiNb8O10", "space_group": "I4_1/amd", "property": "Bader charges", "method": {"name": "r²SCAN, with Bader's analysis of the density", "program": "our DFT code", "known_error": "In our tests on over 100 crystals, our DFT code's and VASP's mean charges of an element differed by 0.01 e in the median, and by about 0.3 e at most, in perchlorates, where our DFT code's match a calculation with all the electrons."}, "notes": ["Sites are numbered by element in the order of the structure's list, and are given only where an element's atoms differ by 0.05 e or more.", "A Bader charge is not an oxidation state: in a salt it's usually smaller, and in an alloy it also counts how the atoms share the space.", "Our own script averages the atoms' charges, and gives any maximum of the density on a bond between two like atoms of a non-metal or metalloid to those atoms.", "Electrons between the atoms, as in an electride, count as an atom's unless the density has a maximum there."], "structure": {"origin_choice": 2, "cell": {"a": 6.058, "c": 25.636}, "sites": [["Li", "4a", 0, 0.75, 0.125], ["Nb", "16h", 0, 0.0045, 0.5761], ["Nb", "16h", 0, 0.0073, 0.2511], ["O", "8c", 0, 0, 0], ["O", "16h", 0, 0.0175, 0.1675], ["O", "16h", 0, 0.021, 0.337]], "relaxed_in": "r²SCAN", "starting_structure": "a calculated one from the Alexandria database"}, "values": {"mean_charges_e": {"Li": 0.91, "Nb": 1.49, "O": -1.29}, "charges_of_unlike_sites_e": {"Nb1": 1.71, "Nb2": 1.28}, "mean_basin_volumes_Å3": {"Li": 3.1, "Nb": 12.8, "O": 13.0}}, "ground_state": {"method": "r²SCAN", "program": "our DFT code", "energy_above_hull_meV_per_atom": 99, "magnetic_order": "none"}, "run_times": {"this_property": ["Our DFT code, r²SCAN single point with Bader charges (38 atoms, 243 k-points): 38 s on 16 vCPUs (Intel Xeon)."]}}